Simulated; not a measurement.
{"formula": "Sc2CF2", "space_group": "P-3m1", "property": "point defect", "of": {"defect": "F vacancy"}, "method": {"name": "HSE06 supercell at one k-point, with the atoms held where r²SCAN+rVV10 left them after a search in PBEsol, and corrected for its size", "program": "VASP 6.6.1, with our DFT code for the band gap and the permittivities, and pydefect 0.10.1 for the correction", "known_error": "Seven anion vacancies' levels were 0.5 eV from measured ones on average."}, "notes": ["Charges from +1 to −1 were calculated, in a supercell of 90 atoms whose images lie 9.9 Å apart. There, at one mean-value k-point, away from Γ, VASP relaxed five defect structures with PBEsol, and then, with r²SCAN+rVV10, the best at each charge that the defect held. A relaxation stops, often at its first step in the second functional, once it is predicted to gain under 4 meV more in the first or 8 meV in the second, and that gain is counted. One that runs out of steps may have up to 50 meV left. The size correction (after Kumagai and Oba) uses a static permittivity of 10 to 31 by axis.", "A shallow level's depth isn't the hybrid's own, since the model takes its mass and permittivity from the study in r²SCAN.", "The remaining notes are on the crystal's structure and ground state.", "The gap in r²SCAN+rVV10 is typically 20 to 30% too narrow, by our tests."], "caution": "Some of these results are doubtful; see the notes after them.", "values": {"host_band_gap_eV": 1.85, "stable_charges": [1, 0], "transition_levels": [{"charges": "+1/0", "above_valence_band_eV": 1.83, "below_conduction_band_eV": 0.02, "kind": "shallow donor"}]}, "structure": {"cell": {"a": 3.302, "c": 6.435}, "sites": [["Sc", "2d", "1/3", "2/3", 0.1954], ["C", "1a", 0, 0, 0], ["F", "2d", "1/3", "2/3", 0.6367]], "relaxed_in": "r²SCAN+rVV10", "starting_structure": "a calculated one from the Open Quantum Materials Database"}, "ground_state": {"method": "r²SCAN+rVV10", "program": "our DFT code", "energy_above_hull_meV_per_atom": 0, "magnetic_order": "none"}, "notes_on_the_results": {"notes": ["VASP then ran HSE06 on two of the defect's structures and on the perfect cell, with the atoms held. Those are the states that were stable in r²SCAN or might become so, and the hybrid hasn't tested any other charge. The valence-band top is the perfect cell's highest level, moved by r²SCAN's step from its k-point to the true top, and the gap of 1.9 eV is HSE06's by our DFT code.", "As the Fermi level rises through the gap, the defect's charge goes from +1 to 0. (+1/0) is shallow: no deeper state of its electron was found, and a hydrogen-like model with a calculated band mass of 0.63 free-electron masses binds it by roughly 0.019 eV. No negative state was found to be stable in the gap.", "Counting from the valence-band top, the study from r²SCAN+rVV10's energies, in the same gap, has (+1/0) shallow, about 0.019 eV from the conduction-band bottom by a hydrogen-like model.", "At a charge of +1, its 3 nearest Sc (at first 2.19 Å away) move about 0.05 Å outwards, and its 3 nearest F (at first 2.59 Å away) move about 0.25 Å inwards.", "In HSE06 some of the charge is in a band at a charge of 0, so that state is left out.", "These further numbers aren't settled. A state at a charge of 0 isn't counted, since some of the charge is in a band. If it is counted, then by HSE06's own states, at +1 and 0, (+1/0) lies 0.01 eV below the conduction-band bottom. The energy of so spread an electron depends on the cell. At its one k-point, the perfect crystal's lowest empty level lies 0.35 eV above the conduction-band bottom, and the electron gains up to 0.12 eV by exchange with itself."]}, "run_times": {"this_property": ["Our DFT code, r²SCAN single point, 2 runs (5 atoms): 3 s (726 k-points) and 4 s (196 k-points) on 4 vCPUs (AMD EPYC).", "Our DFT code, r²SCAN single point with band energies, 2 runs (5 atoms, 196 k-points): 3 s (bands at 132 k-points) and 4 s (bands at 22 k-points) on 4 vCPUs (AMD EPYC).", "Our DFT code, HSE06 single point with band energies (5 atoms, 288 k-points, bands at 1 k-point): 20 s on 16 vCPUs (Intel Xeon).", "Our DFT code, r²SCAN single point with band energies (5 atoms, 375 k-points, bands at 4 k-points): 6 s on 4 vCPUs (Intel Xeon).", "Our DFT code, r²SCAN DFPT Γ-point phonons, permittivity and Born charges with their ground state (5 atoms, 288 k-points, further k-points of its own for the field's response): 47 s on 4 vCPUs (Intel Xeon).", "pydefect, finite-size charge corrections, 6 runs: 2 to 3 s each on 4 vCPUs, summing to 14 s.", "Its runs, timed or not, include those on the perfect crystal, and the semilocal search for the defect's structures."]}}